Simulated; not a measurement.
{"formula": "Ba2Nb2O7", "space_group": "C2/m", "property": "quasiparticle band gap", "method": {"name": "G₀W₀ from r²SCAN, without phonons or spin–orbit coupling, but for the values that name the coupling", "program": "dft", "known_error": "In our tests on 47 oxides of early transition metals, G₀W₀ from r²SCAN was nearly always too wide: by 0.3 eV on average against ten band gaps, and by 1.2 against 37 edges of absorption. With Ti, V or Cr that is probably partly because our basis is incomplete."}, "notes": ["For the gap with spin–orbit coupling, each band edge is moved as the coupling moves it in r²SCAN.", "Excitons absorb light below this gap: by some tens of meV in a covalent semiconductor, by up to several tenths of an eV in an oxide, and by 1 to 4 eV where molecular ions or separate groups, such as NO₂⁻ or VO₄³⁻, hold them.", "The DFT code gives the quasiparticle levels, and our own scripts extrapolate them in plane waves and k-points and interpolate them onto a denser mesh of k-points.", "Coordinates of k are in the reciprocal axes of the conventional cell."], "caution": "Some of these results are doubtful; see the notes after them.", "structure": {"cell": {"a": 8, "b": 10.5, "c": 5.454, "beta": 101.44}, "sites": [["Ba", "4g", 0, 0.3024, 0], ["Nb", "4i", 0.2239, 0, 0.4161], ["O", "2c", 0, 0, 0.5], ["O", "4i", 0.3845, 0, 0.7057], ["O", "8j", 0.2411, 0.1432, 0.2315]], "relaxed_in": "r²SCAN", "starting_structure": "a calculated one from the Alexandria database"}, "values": {"band_gap_eV": 6.4, "gap_type": "direct, or nearly so", "valence_top_at": "Γ", "conduction_bottom_at": "Γ", "least_direct_gap_eV": 6.4, "numerical_error_eV": 0.1, "quasiparticle_weight_at_valence_top": 0.76, "quasiparticle_weight_at_conduction_bottom": 0.86, "gap_between_the_same_states_in_r²SCAN_eV": 4.82, "gap_between_the_same_states_with_bare_exchange_eV": 13.3, "band_gap_with_spin_orbit_eV": 6.4, "least_direct_gap_with_spin_orbit_eV": 6.4}, "ground_state": {"method": "r²SCAN", "program": "dft", "energy_above_hull_meV_per_atom": 105, "band_gap_eV": 4.81, "magnetic_order": "none"}, "notes_on_the_results": {"notes": ["Other k-points, in another valley or along a flat band, lie so near an edge in energy that whether the gap is direct is too close to tell. Taken at face value, the valence band is about as high at a point near k = (0, 0.47, 0.03) as at Γ.", "On 24 k-points, with the screening and the empty bands cut off at 100 eV, G₀W₀'s gap is an unconverged 5.78 eV. Extrapolating the mesh, from 16 and 24 points, changes that by −0.01 eV. Extrapolating the basis, by runs with harder PAW files and cutoffs of up to 260 eV on a coarser mesh, and by a remainder that is fitted to higher cutoffs in small cells, changes it by +0.63 eV. The numerical error is about ±0.10 eV, mostly from the basis.", "Spin–orbit coupling changes r²SCAN's gap by under 0.02 eV.", "The remaining notes are on the crystal's structure and ground state.", "Another structure of this formula, one built by analogy with a form of Sr₂Nb₂O₇, in space group Cmc2_1, lies 95 meV per atom below the crystal."]}, "run_times": {"this_property": ["G₀W₀@r²SCAN quasiparticle energies with their ground state, 4 runs (11 atoms): from 9 s (2 k-points, 554 bands, 100 eV screening cutoff) to 30 s (16 k-points, 554 bands, 100 eV screening cutoff) on 4 vCPUs (AMD EPYC), summing to 81 s.", "G₀W₀@r²SCAN quasiparticle energies with their ground state, 2 runs (11 atoms): 20 s (24 k-points, 554 bands, 100 eV screening cutoff) and 35 s (2 k-points, 2,182 bands, 260 eV screening cutoff) on 16 vCPUs (Intel Xeon).", "r²SCAN single point with band energies, 2 runs (11 atoms, 48 k-points): 4 s (bands at 1 k-point) and 8 s (bands at 11 k-points) on 4 vCPUs.", "r²SCAN+SOC single point with band energies (11 atoms, 48 k-points, with a search for the band edges over many further k-points): 50 s on 4 vCPUs (Intel Xeon Platinum 8124M).", "Together these used 24 vCPU-minutes."]}}